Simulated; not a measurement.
{"formula": "RhIrCu", "space_group": "P6_3mc", "property": "electric field gradients and quadrupole couplings", "method": {"name": "r²SCAN", "program": "dft", "known_error": "These runs use's own PAW data, which differ from the ground state's."}, "notes": ["The gradients are for atoms at rest. Vzz is the tensor's principal value of largest size. A coupling is the size of eQVzz/h, for the isotope's tabulated quadrupole moment Q (Stone, IAEA, INDC(NDS)-0833, 2021).", "Spin–orbit coupling is left out, which can move the gradients at and beside Ir. In our tests it moved some heavy elements' by next to nothing, and Bi's in Bi₂Se₃ by over half."], "caution": "Some of these results are doubtful; see the notes after them.", "structure": {"cell": {"a": 2.679, "c": 12.877}, "sites": [["Rh", "2b", "1/3", "2/3", 0], ["Ir", "2a", 0, 0, 0.1694], ["Cu", "2b", "1/3", "2/3", 0.3357]], "relaxed_in": "r²SCAN", "starting_structure": "a calculated one from the Alexandria database"}, "values": {"sites": {"Rh": {"Vzz_1e21_V_per_m2": -2.52, "asymmetry": 0.0}, "Ir": {"Vzz_1e21_V_per_m2": 6.55, "asymmetry": 0.0, "Vzz_axis": "along c", "isotope": "191Ir", "quadrupole_coupling_size_MHz": 129, "highest_NQR_line_MHz": 64.6}, "Cu": {"Vzz_1e21_V_per_m2": -2.02, "asymmetry": 0.0, "isotope": "63Cu", "quadrupole_coupling_size_MHz": 10.8, "highest_NQR_line_MHz": 5.38}}}, "ground_state": {"method": "r²SCAN", "program": "dft", "energy_above_hull_meV_per_atom": 81, "magnetic_order": "none"}, "notes_on_the_results": {"notes": ["At Ir, a coarser mesh of k-points changes the gradient by 6%.", "By Löwdin's projections in the DFT code, Ir's d orbitals hold 7.93 electrons, and dxy + dx²−y² − (dxz + dyz)/2 − dz² is −0.16, with z along the axis of Vzz. These counts move charge from anions to cations, so they compare only between sites with like neighbours, and to about 0.03 electron. A positive imbalance makes Vzz more positive, but uneven p orbitals, which aren't counted, often outweigh it.", "The gradient at Ir is less sure than the known error says.", "At Rh and Cu, a coarser mesh of k-points may change the gradient by up to a quarter, or by 0.04 × 10²¹ V/m² where it is small."]}, "run_times": {"this_property": ["r²SCAN single point with electric field gradients (6 atoms, 6,300 k-points): 96 s on 4 vCPUs (Intel Xeon).", "r²SCAN single point with electric field gradients on a coarser k-mesh as a check (6 atoms, 2,880 k-points): 65 s on 4 vCPUs (Intel Xeon).", "r²SCAN single point (6 atoms, 1,296 k-points): 35 s on 4 vCPUs (Intel Xeon).", "Together these used 13 vCPU-minutes."]}}